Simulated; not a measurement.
{"formula": "CrSi4O10", "space_group": "P-1", "property": "electric field gradients and quadrupole couplings", "method": {"name": "r²SCAN+U (U = 1 eV on Cr)", "program": "dft", "known_error": "In our tests on 74 crystals, none a known magnet or with a U, 83 quadrupole couplings lay typically 10% from the measured ones, but small ones can be far off, and in four salts with nearly degenerate d orbitals Fe's Mössbauer splittings were mostly 1.6 to 3 times too large."}, "notes": ["The gradients are for atoms at rest. Vzz is the tensor's principal value of largest size. A coupling is the size of eQVzz/h, for the isotope's tabulated quadrupole moment Q (Stone, IAEA, INDC(NDS)-0833, 2021). A site's number counts its element's sites in the structure's order.", "The gradients are those of the magnetic state, whose order, uneven filling of the orbitals or slight distortion can give a site a gradient or an asymmetry that the structure's symmetry forbids. Where it makes a site's atoms differ, the largest is given. An NQR line leaves out the hyperfine field of that order, which would split it.", "The remaining notes are on the crystal's structure and ground state.", "In our tests on oxides, the gap in r²SCAN with a U missed measured ones by 0.5 eV on average, and was about as often too wide as too narrow.", "r²SCAN+U can choose the wrong magnetic order, or give one to a crystal that really has none."], "caution": "Some of these results are doubtful; see the notes after them.", "structure": {"cell": {"a": 7.128, "b": 8.086, "c": 9.506, "alpha": 109, "beta": 102.49, "gamma": 108.19}, "sites": [["Cr", "2i", 0.2195, 0.1769, 0.0865], ["Si", "2i", 0.0985, 0.8992, 0.2626], ["Si", "2i", 0.2709, 0.6012, 0.2513], ["Si", "2i", 0.3318, 0.1193, 0.7721], ["Si", "2i", 0.4737, 0.7993, 0.611], ["O", "2i", 0.1039, 0.1103, 0.6862], ["O", "2i", 0.0684, 0.9657, 0.1141], ["O", "2i", 0.1059, 0.6919, 0.2055], ["O", "2i", 0.1519, 0.3742, 0.1316], ["O", "2i", 0.3456, 0.9206, 0.6803], ["O", "2i", 0.3235, 0.6351, 0.4352], ["O", "2i", 0.3189, 0.0551, 0.4036], ["O", "2i", 0.3591, 0.1516, 0.9559], ["O", "2i", 0.5157, 0.3003, 0.7782], ["O", "2i", 0.5549, 0.7129, 0.7291]], "relaxed_in": "r²SCAN+U (U = 1 eV on Cr)", "starting_structure": "a calculated one from the Materials Project"}, "values": {"sites": {"Cr": {"Vzz_1e21_V_per_m2": -7.07, "asymmetry": 0.14, "isotope": "53Cr", "quadrupole_coupling_size_MHz": 25.7, "highest_NQR_line_MHz": 12.9}, "Si1": {"Vzz_1e21_V_per_m2": 2.57, "asymmetry": 0.56}, "Si2": {"Vzz_1e21_V_per_m2": -0.91, "asymmetry": 0.66}, "Si3": {"Vzz_1e21_V_per_m2": -1.1, "asymmetry": 0.89}, "Si4": {"Vzz_1e21_V_per_m2": -2.27, "asymmetry": 0.68}, "O1": {"Vzz_1e21_V_per_m2": 8.61, "asymmetry": 0.29, "Vzz_axis": "at 24° to its shortest bond (to Si)", "isotope": "17O", "quadrupole_coupling_size_MHz": 5.33, "highest_NQR_line_MHz": 1.57}, "O2": {"Vzz_1e21_V_per_m2": 6.08, "asymmetry": 0.85, "Vzz_axis": "at 24° to its shortest bond (to Si)", "isotope": "17O", "quadrupole_coupling_size_MHz": 3.76, "highest_NQR_line_MHz": 1.02}, "O3": {"Vzz_1e21_V_per_m2": 8.94, "asymmetry": 0.18, "Vzz_axis": "at 22° to its shortest bond (to Si)", "isotope": "17O", "quadrupole_coupling_size_MHz": 5.53, "highest_NQR_line_MHz": 1.65}, "O4": {"Vzz_1e21_V_per_m2": 7.47, "asymmetry": 0.57, "Vzz_axis": "at 27° to its shortest bond (to Si)", "isotope": "17O", "quadrupole_coupling_size_MHz": 4.63, "highest_NQR_line_MHz": 1.31}, "O5": {"Vzz_1e21_V_per_m2": 9.44, "asymmetry": 0.15, "Vzz_axis": "at 13° to its shortest bond (to Si)", "isotope": "17O", "quadrupole_coupling_size_MHz": 5.84, "highest_NQR_line_MHz": 1.74}, "O6": {"Vzz_1e21_V_per_m2": 9.16, "asymmetry": 0.3, "Vzz_axis": "at 20° to its shortest bond (to Si)", "isotope": "17O", "quadrupole_coupling_size_MHz": 5.67, "highest_NQR_line_MHz": 1.67}, "O7": {"Vzz_1e21_V_per_m2": 7.86, "asymmetry": 0.5, "Vzz_axis": "at 26° to its shortest bond (to Si)", "isotope": "17O", "quadrupole_coupling_size_MHz": 4.87, "highest_NQR_line_MHz": 1.4}, "O8": {"Vzz_1e21_V_per_m2": 7.37, "asymmetry": 0.62, "Vzz_axis": "at 27° to its shortest bond (to Si)", "isotope": "17O", "quadrupole_coupling_size_MHz": 4.56, "highest_NQR_line_MHz": 1.28}, "O9": {"Vzz_1e21_V_per_m2": 9.56, "asymmetry": 0.14, "Vzz_axis": "at 13° to its shortest bond (to Si)", "isotope": "17O", "quadrupole_coupling_size_MHz": 5.92, "highest_NQR_line_MHz": 1.77}, "O10": {"Vzz_1e21_V_per_m2": 7.67, "asymmetry": 0.43, "Vzz_axis": "at 31° to its shortest bond (to Si)", "isotope": "17O", "quadrupole_coupling_size_MHz": 4.75, "highest_NQR_line_MHz": 1.38}}}, "ground_state": {"method": "r²SCAN+U", "program": "dft", "energy_above_hull_meV_per_atom": 95, "magnetic_order": "ferromagnetic", "kind_of_order_is_decided_in_this_method": false}, "notes_on_the_results": {"notes": ["By Löwdin's projections, O5's p orbital along the axis of Vzz holds 1.59 electrons, and the two across it 1.82 each on average; O6's p orbital along the axis of Vzz holds 1.59 electrons, and the two across it 1.81 each on average; O9's p orbital along the axis of Vzz holds 1.59 electrons, and the two across it 1.82 each on average. These counts move charge from anions to cations, so they compare only between sites with like neighbours, and to about 0.03 electron. In our tests such counts followed large changes of a gradient, but not always those of about 10%.", "Where the asymmetry is near 1, Vzz's sign and axis say little.", "The remaining notes are on the crystal's structure and ground state.", "The crystal's relaxation moved far from the starting structure.", "The magnetic order is undecided, since the lowest states are too close to rank with confidence.", "The electrons with a U may settle in several states, and this is the lowest that a search found in this cell."]}, "run_times": {"this_property": ["r²SCAN+U single point with electric field gradients (30 atoms, 100 k-points, spin-polarised): 53 s on 16 vCPUs (Intel Xeon).", "r²SCAN+U single point (30 atoms, 100 k-points, spin-polarised): 84 s on 16 vCPUs (Intel Xeon).", "Together these used 37 vCPU-minutes."]}}